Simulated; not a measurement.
{"formula": "C10H8Br2CdN2", "space_group": "Pban", "property": "one free layer's structure and bands, and the energy to peel it off the crystal", "method": {"name": "r²SCAN+rVV10, with HSE06 for the gap that is marked so", "program": "dft", "known_error": "In our tests its exfoliation energies lay within the wide scatter of measurements for three crystals and 35% under the one measurement for a fourth, the gaps of 11 monolayers were on average a fifth narrower than tunnelling spectra give on a substrate (which itself narrows them), and the ionisation energies of three dichalcogenides were within 0.15 eV of the usual values on a substrate, so that with the narrow gaps their affinities came out 0.4 to 0.6 eV too large, while wide-gap BN's ionisation energy was 1.5 eV too small. Those tests were all without HSE06."}, "notes": ["X lies along the layer's a, and Y along its b.", "The layer's values leave out spin–orbit coupling.", "The shortest contact between the crystal's layers is H–H.", "The layer was relaxed with about 14 Å of vacuum between its images, keeping its symmetry, and wasn't tested for distortions or unstable vibrations. Its cell is converged to about 0.3% by its stress, with any steps made between relaxations in fixed cells.", "The space group and the ground state are the bulk crystal's, as are the sizes of the errors in the later notes, though their warnings about the method hold for the layer too.", "The remaining notes are on the crystal's structure and ground state.", "The gap in r²SCAN+rVV10 is typically 20 to 30% too narrow, by our tests."], "caution": "Some of these results are doubtful; see the notes after them.", "values": {"exfoliation_energy_meV_per_Å2": 17.4, "exfoliation_energy_meV_per_atom": 34, "layer_band_gap_eV": 1.9, "layer_gap_is_direct": false, "layer_least_direct_gap_eV": 2.28, "layer_valence_top_at": "Y", "layer_conduction_bottom_at": "S", "layer_band_gap_hse06_eV": 2.69, "layer_ionisation_energy_eV": 5.48, "layer_electron_affinity_eV": 3.58, "layer_magnetic_order": "none", "layer_thickness_between_outermost_nuclei_Å": 4.1, "layer_strain_when_freed_percent": {"least": -0.2, "greatest": 0.8}, "layer_spacing_in_the_crystal_Å": 6.24, "shortest_contact_between_layers_Å": 2.68}, "structure": {"free_layer": {"layer_group_in_its_standard_setting": "p222", "cell": {"a": 3.853, "b": 11.852, "gamma": 90.0}, "columns": ["element", "x", "y", "height_Å"], "atoms": [["N", 0.0, 0.2023, 0.0], ["N", 0.0, 0.7977, 0.0], ["H", 0.1684, 0.5809, -2.051], ["H", 0.8316, 0.4191, -2.051], ["H", 0.1564, 0.7906, -1.963], ["H", 0.8436, 0.2094, -1.963], ["H", 0.1564, 0.2094, 1.963], ["H", 0.8436, 0.7906, 1.963], ["H", 0.1684, 0.4191, 2.051], ["H", 0.8316, 0.5809, 2.051], ["Cd", 0.0, 0.0, 0.0], ["C", 0.09, 0.6234, -1.141], ["C", 0.91, 0.3766, -1.141], ["C", 0.086, 0.7402, -1.1], ["C", 0.914, 0.2598, -1.1], ["C", 0.0, 0.4379, 0.0], ["C", 0.0, 0.5621, 0.0], ["C", 0.086, 0.2598, 1.1], ["C", 0.914, 0.7402, 1.1], ["C", 0.09, 0.3766, 1.141], ["C", 0.91, 0.6234, 1.141], ["Br", 0.5, 0.0, -1.972], ["Br", 0.5, 0.0, 1.972]], "relaxed_in": "r²SCAN+rVV10"}, "bulk_crystal": {"origin_choice": 2, "cell": {"a": 11.761, "b": 12.486, "c": 3.859}, "sites": [["N", "4g", 0.0502, 0.25, 0], ["H", "8m", 0.0421, 0.0906, 0.1342], ["H", "8m", 0.1682, 0.5829, 0.1413], ["Cd", "2a", 0.25, 0.25, 0], ["C", "4g", 0.6874, 0.25, 0], ["C", "8m", 0.0083, 0.6608, 0.0724], ["C", "8m", 0.1258, 0.6571, 0.0747], ["Br", "4j", 0.25, 0.09, 0.5]], "relaxed_in": "r²SCAN+rVV10", "starting_structure": "a measured one from the Crystallography Open Database"}}, "ground_state": {"method": "r²SCAN+rVV10", "program": "dft", "energy_above_hull_meV_per_atom": 190, "magnetic_order": "none"}, "notes_on_the_results": {"notes": ["Where the edges lie is less sure than the gap, since other valleys may come close.", "In HSE06, by the DFT code, at the same positions and without spin–orbit coupling, the layer's gap is 2.69 eV, indirect by 0.40 eV. The crystal's gap in HSE06 is 3.33 eV."]}, "run_times": {"this_property": ["r²SCAN+rVV10 single point, 5 runs (46 atoms, 36 k-points): 7 to 36 s each on 16 vCPUs (Intel Xeon), summing to 74 s.", "r²SCAN+rVV10 single point, 2 runs (23 atoms, 12 k-points, cell with vacuum): 18 to 26 s each on 4 vCPUs.", "r²SCAN+rVV10 relaxation in a fixed cell, 5 runs: from 11 s (23 atoms, 12 k-points, cell with vacuum, 5 steps) to 37 s (46 atoms, 36 k-points, 10 steps) on 16 vCPUs (Intel Xeon), summing to 88 s.", "r²SCAN+rVV10 single point with band energies, 2 runs (23 atoms, 12 k-points, cell with vacuum): 16 s (bands at 25 k-points) and 19 s (bands at 32 k-points) on 16 vCPUs (Intel Xeon).", "HSE06 single point with band energies, 2 runs: 21 s (23 atoms, 10 k-points, bands at 4 k-points, cell with vacuum) and 25 s (46 atoms, 24 k-points, bands at 2 k-points) on 32 vCPUs (Intel Xeon).", "Together these used 80 vCPU-minutes."]}}